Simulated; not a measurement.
{"formula": "SrCrN2", "space_group": "Cmce", "property": "magnetic moments under pressure", "method": {"name": "r²SCAN, from cells of slightly less and more volume with the shape and atoms relaxed, at 0 K", "program": "dft", "known_error": "In our tests of r²SCAN on three strongly magnetic metals, the net moment's fall with pressure was within 12% of the measured one in two of them, but three times too small in YFe₂, and in 29 crystals whose d ln m/d ln V was 1 or more, another meta-GGA found no magnetic order in half, and typically differed by a factor of two in the rest."}, "notes": ["The remaining notes are on the crystal's structure and ground state.", "r²SCAN can give a metal moments that are too large, or that the real one lacks, and can choose the wrong order."], "caution": "Some of these results are doubtful; see the notes after them.", "values": {"log_moment_slope_with_log_volume": 0.94, "hydrostatic_bulk_modulus_GPa": 92.2}, "structure": {"cell": {"a": 5.626, "b": 11.215, "c": 7.399}, "sites": [["Sr", "8f", 0, 0.1694, 0.0712], ["Cr", "8f", 0, 0.058, 0.6409], ["N", "8e", 0.25, 0.3763, 0.25], ["N", "8f", 0, 0.1072, 0.402]], "relaxed_in": "r²SCAN", "starting_structure": "a guess, made by putting other elements into a structure that a learned potential had relaxed, and scaling its cell"}, "ground_state": {"method": "r²SCAN", "program": "dft", "energy_above_hull_meV_per_atom": 92, "magnetic_order": "antiferromagnetic"}, "notes_on_the_results": {"notes": ["With 2% less and more volume (steps of 0.02 in ln V), and the shape and atoms relaxed, in the same magnetic order, the pressure changes by +1.93 and −1.75 GPa, which is a bulk modulus of 92.2 GPa. Each 1% of volume changes a by 0.38%, b by 0.38% and c by 0.23%.", "The integral of the spin density's size, which is 0.40 μB per atom, changes by −1.93% when squeezed and by +1.81% when stretched, so d ln m/d ln V is 0.94.", "Its elastic constants didn't settle whether the structure is mechanically stable, and these results are for it with its symmetry kept.", "The remaining notes are on the crystal's structure and ground state.", "Another structure of this formula, one from the Materials Project in space group P2_1/c, lies 9 meV per atom below the crystal.", "The ground state's bands, in r²SCAN, touch or overlap only slightly, and that functional can close a real gap."]}, "run_times": {"this_property": ["r²SCAN relaxation in a fixed cell, 6 runs (32 atoms, 210 k-points, spin-polarised): from 2.2 min (2 steps) to 6.6 min (5 steps) on 16 vCPUs (Intel Xeon), summing to 26 min."]}}